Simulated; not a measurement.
{"formula": "UO2I", "space_group": "Cmcm", "property": "magnetic ground state among collinear orders", "method": {"name": "r²SCAN+rVV10", "program": "dft", "known_error": "On compounds of Ce, Yb and the actinides in our tests, it told rightly whether a magnet has a net moment or is an antiferromagnet in 29 of 41, and gave moments to 30 of 43 that have no magnetic order. Its competing phases and elements may have used any of our builds. Put on one zero, their energies agreed within 0.13 meV per atom in nine of ten, but about one magnetic run in fifty ended in another state."}, "notes": ["The moments are spins alone, and a site's is that within a sphere whose radius is about 0.4 of its atom's shortest bond.", "The values with spin–orbit coupling rest on a further run, with no atom moved and the spins started along c. All the others leave it out. A small change in an actinide's spin doesn't show that the coupling matters little.", "A partly filled 5f shell has several states in r²SCAN, and a calculation can end in one that is up to 0.1 eV per atom above the lowest, with another gap and another ranking of the magnetic orders.", "The moments on uranium are the spins alone, without the orbital moment, which opposes the spin and is usually as large or larger. The real moments on uranium, and their order, may be quite different, or they may vanish.", "r²SCAN puts the filled 5f levels of uranium too high and the empty ones too low, so the real gap may be much wider than r²SCAN's, as it was by 1.5 to 2 eV in our tests of three dioxides.", "With spin–orbit coupling a gap in r²SCAN+rVV10 is usually too narrow, so it needn't be nearer the real one than the gap without."], "caution": "Some of these results are doubtful; see the notes after them.", "structure": {"cell": {"a": 4.123, "b": 21.854, "c": 4.074}, "sites": [["U", "4c", 0, 0.0701, 0.25], ["O", "4c", 0, 0.5701, 0.25], ["O", "4c", 0, 0.9665, 0.25], ["I", "4c", 0, 0.8188, 0.25]], "relaxed_in": "r²SCAN+rVV10", "starting_structure": "a guess, made by putting other elements into another crystal's structure, and relaxing or resizing it with learned potentials"}, "values": {"magnetic_order": "antiferromagnetic", "kind_of_order_is_decided_in_this_method": true, "net_moment_μB_per_formula_unit": 0.0, "site_moments_μB": {"U": [0.87, -0.87]}, "with_spin_orbit": {"sizes_of_spin_moments_μB": {"U": 0.79}}, "without_it_on_the_same_k_points": {"sizes_of_spin_moments_μB": {"U": 0.87}}, "list_of_orders_from_another_structure_or_filling": [{"order": "the ground state's order (spins opposed in half of the U–U pairs at 3.74 Å, all at 4.02 Å, all at 4.12 Å and half at 8.39 Å)", "energy_meV_per_magnetic_atom": -33}, {"order": "spins opposed in half of the U–U pairs at 3.74 Å, all at 4.02 Å, half at 4.12 Å and half at 8.39 Å", "energy_meV_per_magnetic_atom": -27}, {"order": "spins opposed in half of the U–U pairs at 3.74 Å, all at 4.02 Å, none at 4.12 Å and half at 8.39 Å", "energy_meV_per_magnetic_atom": -23}, {"order": "spins opposed in all of the U–U pairs at 3.74 Å, none at 4.02 Å, none at 4.12 Å and none at 8.39 Å", "energy_meV_per_magnetic_atom": -22}, {"order": "parallel spins", "energy_meV_per_magnetic_atom": 0}]}, "ground_state": {"method": "r²SCAN+rVV10", "program": "dft", "energy_above_hull_meV_per_atom": 0}, "notes_on_the_results": {"notes": ["By their coarse meshes of k-points, the list's energies can be several meV off.", "Spins are opposed in half of the U–U pairs at 3.68 Å and in all at 4.07 Å. The spins form (111) layers 1.0 to 1.8 Å apart, two up and two down. The pairs that O bridges at over 140° are U–O–U at 4.12 Å (180°), all opposed.", "This is the lowest state found from ten collinear starts. The list's distances and energies, per U, are from rougher runs with fewer k-points, on the structure to which parallel spins first relaxed. With the two compared states relaxed and with the full k-points, this state lies 10.8 meV per U below parallel spins. The list leaves out further states, from −22 up.", "Parallel spins gain 50 meV per U by a distortion that changes the crystal's symmetry, to which an opposed order led, and the comparison allows for that. Much of that gain may come from another filling of the f orbitals, and not from the atoms' moves.", "In its magnetic order, a distortion shifts atoms by up to 0.05 Å, which is averaged out in the structure that is given. Before that averaging, U has 5 O at 2.06 to 2.27 Å.", "The list is from before parallel spins gained 50 meV per U, so its differences hold much of that gain, and aren't couplings of the spins."]}}